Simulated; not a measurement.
{"formula": "La3O4Te", "space_group": "P4/mmm", "property": "electric field gradients and quadrupole couplings", "method": {"name": "r²SCAN", "program": "dft", "known_error": "In our tests on 74 crystals, 83 quadrupole couplings of various elements lay typically 10% from the measured ones, and within 25% four times in five, though small ones can be far off."}, "notes": ["The gradients are for atoms at rest. Vzz is the tensor's principal value of largest size. A coupling is the size of eQVzz/h, for the isotope's tabulated quadrupole moment Q (Stone, IAEA, INDC(NDS)-0833, 2021). A site's number counts its element's sites in the structure's order.", "Spin–orbit coupling is left out, which can move the gradients at and beside Te. In our tests it moved some heavy elements' by next to nothing, and Bi's in Bi₂Se₃ by over half."], "caution": "Some of these results are doubtful; see the notes after them.", "structure": {"cell": {"a": 4.09, "c": 10.124}, "sites": [["La", "1a", 0, 0, 0], ["La", "2h", 0.5, 0.5, 0.2504], ["O", "4i", 0, 0.5, 0.1469], ["Te", "1b", 0, 0, 0.5]], "relaxed_in": "r²SCAN", "starting_structure": "a calculated one from the Alexandria database"}, "values": {"sites": {"La1": {"Vzz_1e21_V_per_m2": -2.42, "asymmetry": 0.0, "Vzz_axis": "along c", "isotope": "139La", "quadrupole_coupling_size_MHz": 12.0, "highest_NQR_line_MHz": 2.58}, "La2": {"Vzz_1e21_V_per_m2": 15.7, "asymmetry": 0.0, "Vzz_axis": "along c", "isotope": "139La", "quadrupole_coupling_size_MHz": 78.0, "highest_NQR_line_MHz": 16.7}, "O": {"Vzz_1e21_V_per_m2": -1.03, "asymmetry": 0.56, "isotope": "17O", "quadrupole_coupling_size_MHz": 0.639, "highest_NQR_line_MHz": 0.182}, "Te": {"Vzz_1e21_V_per_m2": -54.1, "asymmetry": 0.0}}}, "ground_state": {"method": "r²SCAN", "program": "dft", "energy_above_hull_meV_per_atom": 102, "magnetic_order": "none"}, "notes_on_the_results": {"notes": ["At O and Te, a coarser mesh of k-points may change the gradient by up to a quarter, or by 0.04 × 10²¹ V/m² where it is small."]}, "run_times": {"this_property": ["r²SCAN single point with electric field gradients (8 atoms, 2,312 k-points): 30 s on 16 vCPUs (Intel Xeon).", "r²SCAN single point with electric field gradients (8 atoms, 1,152 k-points): 50 s on 4 vCPUs (Intel Xeon).", "Together these used 11 vCPU-minutes."]}}